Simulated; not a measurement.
{"formula": "Zr3CoNiPdAl3", "space_group": "P-6", "property": "surface energy and work function", "of": {"face": "(1 0 -1 0)", "terminations": ["Al, with NiAl at 1.49 Å beneath it as cut", "Pd, with Zr at 0.50 Å beneath it as cut"]}, "method": {"name": "r²SCAN on a slab", "program": "dft", "known_error": "In our r²SCAN tests on four faces of Fe and Ni, work functions were 0.25 to 1.0 eV too low, and Fe's mean surface energy matched measurement; other magnets' are untested."}, "notes": ["The slab was started in the crystal's magnetic order, and no other was tried at the face.", "The surface stress is rough: in our test on one face of a metal, it went from 0.8 to 1.9 N/m with the mesh and the thickness.", "The moments are sizes, for each element's outermost atoms, however deep those lie. Each is within a sphere whose radius is about 0.4 of its atom's shortest bond, so a change in that bond at the face changes the value by that alone.", "The slab's two sides differ, so its energy and stress are their means, and any pair of numbers is in the order of the terminations.", "The slab is bare and stoichiometric. A learned potential (PET-OMat) chose its cut and starting positions, from which r²SCAN relaxed it, with its middle held. A reconstruction may have been missed, and no other thickness was tried.", "The remaining notes are on the crystal's structure and ground state.", "r²SCAN can give a metal moments that are too large, or that the real one lacks, and can choose the wrong order."], "caution": "Some of these results are doubtful; see the notes after them.", "structure": {"cell": {"a": 7.071, "c": 3.405}, "sites": [["Zr", "3j", 0.3138, 0.0627, 0], ["Co", "1b", 0, 0, 0.5], ["Ni", "1c", "1/3", "2/3", 0], ["Pd", "1f", "2/3", "1/3", 0.5], ["Al", "3k", 0.0846, 0.6632, 0.5]], "relaxed_in": "r²SCAN", "starting_structure": "a calculated one from the Open Quantum Materials Database", "slab": {"atoms": 72, "thickness_A": 12.2, "surface_cell": {"a": 7.85, "b": 12.42, "gamma": 81.0}}}, "values": {"mean_surface_energy_J_per_m2": 2.07, "work_function_eV": [4.16, 4.03], "mean_tensile_surface_stress_averaged_over_directions_N_per_m": 1.2, "outer_atoms_move_out_from_slab_middle_A": [{"Al": -0.28}, {"Pd": -0.13}], "moment_within_spheres_of_topmost_atoms_μB": [{"Co": 0.8}, {"Co": 0.0}], "their_moment_within_spheres_in_the_crystal_μB": [{"Co": 0.7}, {"Co": 0.7}]}, "ground_state": {"method": "r²SCAN", "program": "dft", "energy_above_hull_meV_per_atom": 0, "magnetic_order": "antiferromagnetic"}, "notes_on_the_results": {"notes": ["Those differ slightly, which adds to the error of any difference between the runs, and can by itself fail a check.", "The cut breaks 24.9 Zr–Al (2.99 to 3.07 Å), 8.3 Pd–Al (2.70 Å), 8.3 Zr–Pd (2.83 Å), 4.2 Co–Al (2.73 Å) and 4.2 Zr–Ni (2.87 Å) bonds per nm², for the two new faces together.", "Another cut of this face gives 2.04 J/m², as the mean of its two sides.", "The remaining notes are on the crystal's structure and ground state.", "In its magnetic order, a distortion shifts atoms by up to 0.02 Å, which is averaged out in the structure that is given."]}, "run_times": {"this_property": ["The learned potential PET-OMat, first guess at the structure, which DFT may not use (36 atoms): 12 s on 4 vCPUs (AMD EPYC).", "The learned potential PET-OMat, screening and relaxations of candidate slabs, 5 runs: from 10 s (at most 96 atoms) to 2.6 min (at most 96 atoms, 5 faces) on 16 vCPUs (AMD EPYC), summing to 7.7 min.", "r²SCAN relaxation in a fixed cell (72 atoms, 25 k-points, spin-polarised, cell with vacuum, 10 steps): 5.9 h on 16 vCPUs (Intel Xeon).", "r²SCAN single point, 8 runs (spin-polarised): from 4.2 min (36 atoms, 7×7×7 k-mesh) to 30 min (72 atoms, 35 k-points, cell with vacuum) on 16 vCPUs, summing to 1.9 h.", "r²SCAN relaxation in a fixed cell, 3 runs (72 atoms, spin-polarised, cell with vacuum): from 8.8 min (15 k-points, 5 steps) to 55 min (25 k-points, 11 steps) on 16 vCPUs, summing to 75 min.", "r²SCAN relaxation in a fixed cell (108 atoms, 9 k-points, spin-polarised, cell with vacuum, 6 steps): 21 min on 32 vCPUs (Intel Xeon).", "Together these used 159 vCPU-hours.", "These runs were for 5 cuts of its faces together."]}}